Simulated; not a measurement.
{"material": "amorphous La₀.₇Ta₀.₃O₁.₅₄N₀.₁₇ on GaN", "family": "amorphous insulators on GaN and silicon carbide", "design": {"channel": "GaN", "host": "La", "guest": "Ta", "share": 0.3, "nitrogen": 0.1}, "what": "one cell of amorphous La₀.₇Ta₀.₃O₁.₅₄N₀.₁₇", "formula": "La24Ta10N6O52", "method": "Quenched from the melt with the learned potential PET-MAD, which also gave the vibrations, and relaxed with its cell in r²SCAN (our DFT code). The gap with vibrations is from one snapshot, so its difference from the gap at rest is noisy. A gap is at Γ. It passes over one filled level for every 20 anions, and up to as many empty ones that are spread over fewer than ten atoms. The optical permittivity is from r²SCAN in VASP.", "check_against_measurements": {"summary": "Barriers for holes were compared with 18 photoemission values from three groups, mostly of simple oxides on GaN. A change of insulator within one group's values was 0.63 eV off, against 1.03 eV for predicting no change, but among the metal oxides alone it was hardly better than predicting no change. Barriers for electrons failed the same check (1.6 eV off, no better than no change), and oxynitrides, the interface's own dipole and the other properties are unchecked.", "properties": {"barrier for holes": {"bar": "missed, with an error in a change of 0.63 eV, where 0.5 was allowed and predicting no change gives 1.03", "least_change_taken_as_resolved": "0.65 eV"}}, "failed": {"barrier for electrons": "an error in a change of 1.63 eV, against a bar of 0.50 and 1.60 for predicting no change"}}, "known_limit": "Against 12 measured cases on GaN and SiC, ten of this method's conduction edges were within about 0.8 eV, as often high as low. MgO's was about 3 eV too low, and that of an oxide of Al and Ti 1.5 eV too high. So a change in the barrier for electrons between insulators was no better than predicting none.", "caveats": ["By our own rule, a cell is partly crystallised if its cations' strongest Bragg peak is over half a perfect crystal's. Glassy ones have 0.15 to 0.4 of it, and some lie between.", "The hybrid's gaps of these glasses can miss those of real films by about 2 eV either way. Silica's is 9.9 eV against a measured 8.9 (Afanas'ev and Stesmans, 2000), and MgO's barriers on GaN are 2.3 eV for holes and 0.1 for electrons, against a measured 1.2 and 2.8 (Supardan and colleagues, 2019)."], "quench_ps": 14.7, "partly_crystallised": false, "density_g_cm3": 6.917, "optical_permittivity_zz": 4.48, "gap_ev": {"r2scan": 3.716, "hse06": 4.647, "dielectric_dependent_pbe0": 5.179, "dielectric_dependent_pbe0_with_vibrations": 4.986}, "cations": {"La": {"anions_around": 6.875, "median_bond_angstrom": 2.501}, "Ta": {"anions_around": 5.5, "median_bond_angstrom": 1.959}}, "largest_force_left_ev_angstrom": 0.018, "structure_from_learned_potential": {"lattice_angstrom": [[11.349, 0.0, 0.0], [0.0, 11.349, 0.0], [0.0, 0.0, 11.349]], "sites_fractional": [["O", 0.1964, 0.2099, 0.8196], ["La", 0.6583, 0.0435, 0.3738], ["O", 0.0737, 0.9045, 0.2177], ["O", 0.6313, 0.4214, 0.1504], ["O", 0.6354, 0.8436, 0.0298], ["O", 0.8171, 0.6099, 0.4441], ["O", 0.2295, 0.4179, 0.6708], ["La", 0.2531, 0.0451, 0.2197], ["La", 0.7801, 0.4854, 0.2768], ["La", 0.4089, 0.5641, 0.6997], ["N", 0.1929, 0.4467, 0.3821], ["O", 0.841, 0.9789, 0.8179], ["O", 0.8175, 0.098, 0.6165], ["La", 0.2707, 0.5605, 0.0038], ["O", 0.7454, 0.6448, 0.1481], ["O", 0.2037, 0.4048, 0.132], ["O", 0.9563, 0.4033, 0.3737], ["Ta", 0.7586, 0.8183, 0.1274], ["O", 0.3415, 0.1245, 0.6408], ["La", 0.6608, 0.7331, 0.4692], ["Ta", 0.3661, 0.8319, 0.4896], ["O", 0.6075, 0.5355, 0.5729], ["O", 0.8916, 0.7738, 0.0273], ["N", 0.095, 0.4557, 0.9072], ["O", 0.4366, 0.6768, 0.0387], ["Ta", 0.1416, 0.7507, 0.2419], ["O", 0.4145, 0.2089, 0.0261], ["O", 0.9435, 0.1569, 0.9787], ["Ta", 0.5025, 0.0759, 0.6235], ["O", 0.6151, 0.1354, 0.2001], ["La", 0.0204, 0.5798, 0.4631], ["La", 0.1385, 0.067, 0.6867], ["La", 0.4838, 0.293, 0.2033], ["N", 0.9969, 0.5575, 0.6776], ["O", 0.4376, 0.4358, 0.4017], ["N", 0.5581, 0.1872, 0.5188], ["La", 0.8204, 0.1922, 0.1434], ["O", 0.0713, 0.7642, 0.4008], ["La", 0.948, 0.5712, 0.0174], ["O", 0.1693, 0.7491, 0.0694], ["O", 0.6309, 0.9557, 0.6616], ["La", 0.3042, 0.2793, 0.4937], ["O", 0.664, 0.8346, 0.2758], ["O", 0.6939, 0.3498, 0.4052], ["Ta", 0.0795, 0.4234, 0.7441], ["O", 0.829, 0.9721, 0.1438], ["La", 0.6026, 0.5539, 0.994], ["O", 0.9438, 0.3974, 0.1421], ["O", 0.8494, 0.1235, 0.352], ["O", 0.9811, 0.2873, 0.7115], ["O", 0.5881, 0.6514, 0.8063], ["La", 0.3897, 0.2733, 0.824], ["La", 0.778, 0.559, 0.7088], ["O", 0.7902, 0.9027, 0.4786], ["O", 0.7302, 0.3455, 0.6538], ["O", 0.7443, 0.7716, 0.6817], ["N", 0.4715, 0.765, 0.6278], ["La", 0.9941, 0.9495, 0.992], ["O", 0.399, 0.9484, 0.1093], ["O", 0.7912, 0.5146, 0.9023], ["O", 0.4572, 0.3648, 0.6366], ["La", 0.2953, 0.8659, 0.9399], ["O", 0.1759, 0.0412, 0.0327], ["Ta", 0.6057, 0.3659, 0.5471], ["O", 0.2832, 0.8461, 0.3238], ["La", 0.1266, 0.7483, 0.6911], ["Ta", 0.0862, 0.3837, 0.2491], ["O", 0.1262, 0.9022, 0.8246], ["La", 0.1251, 0.2462, 0.9991], ["N", 0.4721, 0.9555, 0.4776], ["La", 0.903, 0.2512, 0.5044], ["La", 0.9801, 0.96, 0.405], ["O", 0.3454, 0.1951, 0.3199], ["O", 0.2692, 0.6823, 0.819], ["La", 0.5554, 0.0562, 0.9963], ["O", 0.0454, 0.6084, 0.2281], ["O", 0.5451, 0.1407, 0.7783], ["O", 0.0895, 0.2223, 0.2378], ["O", 0.4793, 0.9025, 0.8482], ["O", 0.9791, 0.9007, 0.6212], ["Ta", 0.5719, 0.8091, 0.7467], ["O", 0.2405, 0.8887, 0.5847], ["O", 0.288, 0.6319, 0.2406], ["O", 0.0774, 0.1272, 0.5011], ["La", 0.4648, 0.7823, 0.2008], ["Ta", 0.8189, 0.9352, 0.6574], ["La", 0.8038, 0.1952, 0.8133], ["O", 0.4561, 0.6966, 0.3974], ["O", 0.2703, 0.6383, 0.5249], ["O", 0.4258, 0.4672, 0.8926], ["O", 0.7022, 0.1946, 0.9801], ["Ta", 0.3234, 0.5567, 0.387]]}, "structure_after_r2scan": {"lattice_angstrom": [[11.098, 0.221, -0.169], [0.221, 11.327, -0.225], [-0.169, -0.225, 11.582]], "sites_fractional": [["O", 0.2038, 0.1993, 0.8218], ["La", 0.6451, 0.0512, 0.3573], ["O", 0.0531, 0.8961, 0.2225], ["O", 0.5861, 0.4613, 0.1668], ["O", 0.6276, 0.8172, 0.0251], ["O", 0.8155, 0.6135, 0.437], ["O", 0.2347, 0.4068, 0.6763], ["La", 0.2462, 0.0378, 0.234], ["La", 0.7676, 0.4888, 0.2791], ["La", 0.4128, 0.5678, 0.7046], ["N", 0.1966, 0.4485, 0.3788], ["O", 0.8357, 0.9828, 0.8217], ["O", 0.8266, 0.1021, 0.6273], ["La", 0.2679, 0.5584, 0.007], ["O", 0.7612, 0.6359, 0.1371], ["O", 0.2129, 0.3963, 0.1355], ["O", 0.9586, 0.401, 0.3731], ["Ta", 0.7589, 0.8121, 0.1196], ["O", 0.3453, 0.131, 0.6355], ["La", 0.6615, 0.7454, 0.4775], ["Ta", 0.3655, 0.8333, 0.4925], ["O", 0.6097, 0.5412, 0.5716], ["O", 0.8939, 0.7684, 0.0195], ["N", 0.0993, 0.4478, 0.9088], ["O", 0.4245, 0.6866, 0.0372], ["Ta", 0.1376, 0.7447, 0.2409], ["O", 0.407, 0.2067, 0.0144], ["O", 0.9512, 0.1565, 0.9788], ["Ta", 0.5102, 0.0821, 0.6176], ["O", 0.6115, 0.1559, 0.1943], ["La", 0.0221, 0.5761, 0.4682], ["La", 0.1378, 0.0683, 0.6834], ["La", 0.4594, 0.306, 0.1908], ["N", 0.0007, 0.5561, 0.6798], ["O", 0.4458, 0.4309, 0.4109], ["N", 0.5599, 0.1899, 0.5141], ["La", 0.8311, 0.1906, 0.1445], ["O", 0.0692, 0.7528, 0.3964], ["La", 0.941, 0.5613, 0.0184], ["O", 0.1711, 0.7505, 0.0748], ["O", 0.6301, 0.953, 0.6622], ["La", 0.31, 0.2789, 0.4895], ["O", 0.6728, 0.8317, 0.2694], ["O", 0.6998, 0.3457, 0.4033], ["Ta", 0.0831, 0.4192, 0.7465], ["O", 0.8013, 0.9764, 0.1142], ["La", 0.6004, 0.562, 0.9923], ["O", 0.9325, 0.3983, 0.1458], ["O", 0.8444, 0.1134, 0.348], ["O", 0.9862, 0.2867, 0.7056], ["O", 0.5894, 0.6569, 0.807], ["La", 0.3937, 0.2768, 0.8162], ["La", 0.7787, 0.557, 0.7114], ["O", 0.7827, 0.911, 0.485], ["O", 0.7365, 0.3494, 0.6436], ["O", 0.7481, 0.7714, 0.6847], ["N", 0.4662, 0.7737, 0.6329], ["La", 0.9909, 0.9447, 0.9864], ["O", 0.4106, 0.9502, 0.1299], ["O", 0.7855, 0.4947, 0.896], ["O", 0.4644, 0.3707, 0.6378], ["La", 0.3039, 0.8642, 0.9504], ["O", 0.1779, 0.0278, 0.0457], ["Ta", 0.6048, 0.3719, 0.5388], ["O", 0.2757, 0.8432, 0.3258], ["La", 0.1303, 0.7495, 0.6939], ["Ta", 0.0856, 0.3886, 0.2457], ["O", 0.1301, 0.9062, 0.8262], ["La", 0.1439, 0.2335, 0.0021], ["N", 0.4725, 0.9534, 0.476], ["La", 0.8969, 0.2511, 0.5006], ["La", 0.9768, 0.9511, 0.4134], ["O", 0.3515, 0.1921, 0.3155], ["O", 0.2689, 0.6797, 0.8243], ["La", 0.5662, 0.0589, 0.0061], ["O", 0.0511, 0.5971, 0.2179], ["O", 0.5609, 0.1517, 0.7675], ["O", 0.0877, 0.2248, 0.2297], ["O", 0.4818, 0.916, 0.8511], ["O", 0.9794, 0.8951, 0.6243], ["Ta", 0.5738, 0.815, 0.7503], ["O", 0.2334, 0.8917, 0.5807], ["O", 0.293, 0.6252, 0.2444], ["O", 0.0767, 0.1214, 0.4962], ["La", 0.4654, 0.7754, 0.2083], ["Ta", 0.8183, 0.9409, 0.6615], ["La", 0.8017, 0.2083, 0.8179], ["O", 0.4575, 0.6957, 0.4033], ["O", 0.272, 0.6357, 0.5286], ["O", 0.4298, 0.4693, 0.894], ["O", 0.7027, 0.2061, 0.9838], ["Ta", 0.3288, 0.5559, 0.3911]]}, "run_times": ["r²SCAN and HSE06 on the channel's crystal in our DFT code (4 atoms): 11 s on 16 vCPUs (Intel Xeon).", "melt, quench and vibrations of the glass with PET-MAD, 6 runs (92 atoms): 1,870 to 2,048 s each on 4 vCPUs (AMD EPYC).", "r²SCAN relaxation of the glass in our DFT code, 6 runs (92 atoms): 279 to 1,117 s each on 16 vCPUs (AMD EPYC, Intel Xeon).", "levels of the glass in our DFT code, once with HSE06 and twice with dielectric-dependent PBE0, 6 runs (92 atoms): 365 to 892 s each on 16 vCPUs (Intel Xeon).", "melt and quench of the insulator on the channel with PET-MAD, 10 runs (277 atoms): 1,135 to 2,462 s each on 16 vCPUs (AMD EPYC).", "r²SCAN relaxation of the stack in our DFT code, 10 runs (367 atoms): 418 to 1,374 s each on 16 vCPUs (AMD EPYC, Intel Xeon)."]}